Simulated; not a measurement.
{"formula": "MgTa2O6", "space_group": "Pmn2_1", "property": "Bader charges", "method": {"name": "r²SCAN, with Bader's analysis of the density", "program": "our DFT code", "known_error": "In our tests on over 100 crystals, our DFT code's and VASP's mean charges of an element differed by 0.01 e in the median, and by about 0.3 e at most, in perchlorates, where our DFT code's match a calculation with all the electrons."}, "notes": ["Sites are numbered by element in the order of the structure's list, and are given only where an element's atoms differ by 0.05 e or more.", "A Bader charge is not an oxidation state: in a salt it's usually smaller, and in an alloy it also counts how the atoms share the space.", "Our own script averages the atoms' charges, and gives any maximum of the density on a bond between two like atoms of a non-metal or metalloid to those atoms.", "The values leave out spin–orbit coupling.", "The remaining notes are on the crystal's structure and ground state.", "In a wide-gap oxide of Ti, V, Nb, Ta, Mo or W, the gap in r²SCAN is typically 0 to 15% below the measured edge of absorption, by our tests."], "values": {"mean_charges_e": {"Mg": 1.77, "Ta": 3.06, "O": -1.31}, "charges_of_unlike_sites_e": {"O1": -1.36, "O2": -1.27, "O3": -1.32, "O4": -1.31}, "mean_basin_volumes_Å3": {"Mg": 4.8, "Ta": 9.0, "O": 13.8}}, "structure": {"cell": {"a": 7.501, "b": 5.493, "c": 5.149}, "sites": [["Mg", "2a", 0, 0.1768, 0], ["Ta", "4b", 0.2475, 0.7387, 0.0233], ["O", "2a", 0, 0.2713, 0.3865], ["O", "2a", 0, 0.7882, 0.1299], ["O", "4b", 0.1827, 0.4356, 0.8545], ["O", "4b", 0.1919, 0.9777, 0.7609]], "relaxed_in": "r²SCAN", "starting_structure": "a calculated one from the Alexandria database"}, "ground_state": {"method": "r²SCAN", "program": "our DFT code", "energy_above_hull_meV_per_atom": 77, "magnetic_order": "none"}, "notes_on_the_results": {"notes": ["The remaining notes are on the crystal's structure and ground state.", "The crystal lies 77 meV per atom above another structure of this formula, one built by analogy with a form of CdTa₂O₆, in space group Pbcn.", "Another structure of this formula, a measured one (COD 2002433) in space group P4_2/mnm, lies 71 meV per atom below the crystal."]}, "run_times": {"this_property": ["Our DFT code, r²SCAN single point with Bader charges (18 atoms, 200 k-points): 34 s on 4 vCPUs (AMD EPYC)."]}}